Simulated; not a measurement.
{"formula": "La3TeO7", "space_group": "Cmcm", "property": "lattice thermal conductivity", "of": {"temperature_K": 300}, "method": {"name": "harmonic phonons by finite displacements in r²SCAN", "program": "Our DFT code for the forces and phonopy 4.13 for the interpolation, with our own scripts for the force constants and sums", "known_error": "In our tests of r²SCAN, 11 of 136 crystals with a measured structure had an imaginary mode, and in 7 crystals whose lowest mode was at 20i to 73i cm⁻¹, VASP's lay within 9 cm⁻¹ of it."}, "notes": ["The electrons are smeared by 0.15 eV, which weakens any anomaly that comes from the Fermi surface.", "In a metal an imaginary mode can depend on the functional: in our test on a compound without moments, one of about 70i cm⁻¹ in r²SCAN was a real 75 in PBEsol.", "The k-points can move a metal's low modes far: in our tests a denser mesh raised one by half in one metal, and made a large imaginary one real in another.", "Wavevectors q are in the reciprocal axes of the conventional cell. After ≡ comes the shortest equivalent one.", "The values leave out spin–orbit coupling."], "caution": "Some of these results are doubtful; see the notes after them.", "values": {"conductivity_W_per_m_K": null}, "structure": {"cell": {"a": 7.792, "b": 11.145, "c": 7.956}, "sites": [["La", "4a", 0, 0, 0], ["La", "8g", 0.2375, 0.2627, 0.25], ["Te", "4b", 0, 0.5, 0], ["O", "4c", 0, 0.1339, 0.25], ["O", "4c", 0, 0.4516, 0.25], ["O", "4c", 0, 0.8712, 0.25], ["O", "16h", 0.194, 0.3769, 0.5235]], "relaxed_in": "r²SCAN", "starting_structure": "a calculated one from the Alexandria database"}, "ground_state": {"method": "r²SCAN", "program": "our DFT code", "energy_above_hull_meV_per_atom": 86, "magnetic_order": "none"}, "notes_on_the_results": {"notes": ["No conductivity was calculated, since the Boltzmann equation needs every phonon to be real.", "The imaginary modes weren't calculated again with more k-points, although too few can make one where the bands are steep.", "There are imaginary modes at 6 of the 6 wavevectors that were calculated. The lowest calculated mode is 611i cm⁻¹ at the zone-boundary point q = (1, 0, 0) ≡ (0, 1, 0). It has 100% of its kinetic energy on O. O moves furthest. So the crystal, as calculated, would distort at 0 K.", "The remaining notes are on the crystal's structure and ground state.", "The ground state's Fermi level lies about 0.8 eV above a gap of about 1.6 eV, with 2 electrons between them for every 22 atoms, and about 1.1 eV below a gap of about 0.9 eV, with 2 holes between them for every 22 atoms.", "By the formula's charges, its Te has a partly filled s shell, so in the real crystal those ions may split into two valences and open a gap. In our tests BaBiO₃, SrBiO₃ and BiO₂ were metals with one Bi site, but had gaps in lower forms with two."]}, "run_times": {"this_property": ["Our DFT code, r²SCAN single point, 93 runs: from 10 s (22 atoms, 128 k-points) to 2.5 min (44 atoms, 64 k-points) on 16 vCPUs, summing to 1.8 h.", "phonopy, phonon spectrum and thermal properties from given force constants (22 atoms): 2 s on 4 vCPUs (AMD EPYC).", "phonopy, phonon density of states from given force constants (22 atoms): 1 s on 4 vCPUs (AMD EPYC).", "Together these used 28 vCPU-hours."]}}